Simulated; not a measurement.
{"formula": "CuMg30NbO32", "space_group": "P4/mmm", "property": "refractive index and optical absorption", "method": {"name": "r²SCAN by independent particles, moved to HSE06's gap, without excitons, local fields, phonons or spin–orbit coupling", "program": "dft", "known_error": "In our tests on 54 crystals with direct gaps over 1.2 eV, it missed the refractive index measured below the gap by 3% on average, while Abbe numbers were about a quarter too high, and absorption near the edge was often only half the measured."}, "notes": ["The onsets share the error of HSE06's gap. In our tests on nine compounds of Cu with an early transition metal, HSE06 was usually too wide, by 0.3 eV on average, and in two such oxides of Ag it was within 0.25.", "The remaining notes are on the crystal's structure and ground state.", "r²SCAN binds monovalent Cu in oxides too weakly against divalent Cu and the metal, by about 0.1 eV for each Cu atom in our test against measurement. So it makes Cu₂O unstable against CuO and Cu, though the real one is stable.", "r²SCAN puts Cu's and Ag's filled d levels too high, so such a compound's gap is typically 0.8 to 1.5 eV too narrow, and can close."], "caution": "Some of these results are doubtful; see the notes after them.", "structure": {"cell": {"a": 8.468, "c": 8.433}, "sites": [["Cu", "1a", 0, 0, 0], ["Mg", "1c", 0.5, 0.5, 0], ["Mg", "1d", 0.5, 0.5, 0.5], ["Mg", "2e", 0, 0.5, 0.5], ["Mg", "2f", 0, 0.5, 0], ["Mg", "4j", 0.2486, 0.2486, 0], ["Mg", "4k", 0.2505, 0.2505, 0.5], ["Mg", "8s", 0.2554, 0, 0.2442], ["Mg", "8t", 0.2508, 0.5, 0.2496], ["Nb", "1b", 0, 0, 0.5], ["O", "2g", 0, 0, 0.2654], ["O", "2h", 0.5, 0.5, 0.2502], ["O", "4i", 0, 0.5, 0.2506], ["O", "4l", 0.2613, 0, 0], ["O", "4m", 0.261, 0, 0.5], ["O", "4n", 0.2515, 0.5, 0], ["O", "4o", 0.2516, 0.5, 0.5], ["O", "8r", 0.2487, 0.2487, 0.2499]], "relaxed_in": "r²SCAN", "starting_structure": "a calculated one from the Materials Project"}, "values": {"refractive_index_at_long_wavelengths": 1.74, "electronic_permittivity": 3.02, "refractive_index_at_589_nm": 1.76, "refractive_index_at_589_nm_by_polarisation": {"across c": 1.74, "along c": 1.79}, "birefringence_at_long_wavelengths": 0.034, "birefringence_at_589_nm": 0.045, "abbe_number": null, "onset_of_direct_absorption_at_1_per_μm_eV": 3.93, "onset_above_band_gap_eV": 2.13, "onset_of_direct_absorption_at_10_per_μm_eV": 3.96, "direct_absorption_at_589_nm_per_μm": 0, "efficiency_of_an_ideal_solar_cell_0.5_μm_thick_by_direct_absorption_percent": 0.7}, "ground_state": {"method": "r²SCAN", "program": "dft", "energy_above_hull_meV_per_atom": 87, "magnetic_order": "none"}, "notes_on_the_results": {"notes": ["Every transition is moved up by 1.30 eV, which makes the least direct gap 1.79 eV, as in HSE06. That is also its band gap. The calculated cell is nearly 32 copies of a smaller one, whose bands it folds together, so the least direct gap here may be an indirect gap of that smaller cell.", "The transition across r²SCAN's least direct gap, at R in this cell's folded zone, is forbidden or nearly so: its Kane energy 2|p|²/m is under 0.01 eV. No transition at that point up to 3.0 eV higher has a mean Kane energy of 1 eV.", "Direct absorption that is under 1 per μm, but can still matter in a thick piece, begins at the least direct gap of 1.79 eV.", "Some polarisation reaches 1 per μm at 3.92 eV, but from 4.15 to 5.01 eV none does, and only at 5.54 eV do they all. By axis, it is first reached at 5.54 eV across c and 3.92 eV along c. In between, the strongest absorption falls back to 0.20 per μm, at 4.19 eV.", "Up to 9 eV, the mean ε₂, smoothed by 0.1 eV, has peaks of 0.87 at 4.0 eV and 1.5 at 7.7 eV.", "The mean index rises by 0.0182 from 656 to 486 nm, for an Abbe number of 41.7, which doesn't count, since the crystal absorbs at or near those wavelengths.", "Sunlight (AM1.5G) offers 19.8 mA/cm² above the band gap of 1.79 eV, of which a film 500 nm thick on a mirror, with no reflection at its front, absorbs 0.5. With only the radiative loss of a perfect absorber with that gap, a film's efficiency would be 0.7%. That is as uncertain as the absorption near the edge.", "The shift exceeds the gap that it corrects, so the strength of the absorption near the edge is uncertain.", "A weaker band lies below the main absorption, and the onset at 1 per μm may be either's.", "The remaining notes are on the crystal's structure and ground state.", "Another structure of this formula, one from the Materials Project in space group P4/mmm too but with its atoms arranged differently, lies 12 meV per atom below the crystal."]}, "run_times": {"this_property": ["HSE06 single point with band energies (64 atoms, 3×3×3 k-mesh, bands at 5 k-points): 57 s on 32 vCPUs (Intel Xeon).", "r²SCAN single point with independent-particle optics (64 atoms, 54 k-points, 417 bands, k·p interpolation between the k-points): 87 s on 16 vCPUs (Intel Xeon).", "r²SCAN single point with independent-particle optics (64 atoms, 54 k-points, 1 k-point for the optics, 76 empty bands): 30 s on 16 vCPUs (Intel Xeon).", "Together these used 62 vCPU-minutes."]}}